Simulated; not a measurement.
{"material": "amorphous Si₆₄B₃₆ oxynitride with 56% N", "family": "silicate glasses and oxynitrides", "design": {"base": "Si", "second": "B", "second_percent": 36, "third": null, "third_percent": 0, "fourth": null, "fourth_percent": 0, "nitrogen": 56}, "nominal_atomic_percent": {"B": 14.86, "N": 32.88, "O": 25.83, "Si": 26.43}, "method": "The learned potential PET-MAD-S 1.6 cooled 6 melts of about 100 atoms (starting temperature 3600 to 4300 K) at 100 to 120 K/ps, with its pressure corrected to DFT's, to 45% of their starting temperature, and then to 300 K in a few ps. r²SCAN+rVV10 then relaxed each glass's atoms and volume at 0 K. Springs kept the hot anions from pairing. So fast a quench leaves more disorder than a real glass has, and the composition may really crystallise or unmix. VASP then calculated the cells in r²SCAN+rVV10 at one k-point, without spin. A cell counts as relaxed if no force is over 0.15 eV/Å. A learned potential proposes how the ions follow a strain or a field, and directions in which it slides are pinned. That can leave one cell's modulus a fifth too high. The moduli are Voigt's averages, an upper bound. Neighbours are counted within 1.32 times the cation's usual distance to its three nearest anions, and their means are over the cations. The mean bond length averages each kind of bond's median. The formation energy is from the elements' crystals and molecules, whose runs had their own cutoff and k-meshes, with no correction. The electrons' responses are plain r²SCAN's. The spectrum is of independent electrons on a finer mesh, with the empty bands raised by HSE06's shift. Tauc's line is fitted where α is 30,000 to 200,000 per cm, and no gap is given where it ends well below the cells' lowest transitions. The index is at 633 nm, from ε∞ in a finite field, with that spectrum's dispersion.", "check_against_measurements": {"summary": "Against measurements on dense films and bulk glasses of oxides and oxynitrides, this method's mean error, and its root-mean-square error in a change, were: density 1% low and 5% (45 cases); Young's modulus 18% low and 21% (29 cases); index 1% high and 3% (34 cases); dielectric constant κ 3% low and 37% (76 cases); Tauc gap 13% low and 23% (31 cases, and 1 with no value). Over amorphous materials of all sorts, they were 1% high and 2% for 50 bond lengths, and 1% high and 13% for 53 coordination numbers. No formation energy or thermal conductivity was compared.", "properties": {"density": {"bar": "met", "least_change_taken_as_resolved": "12%"}, "Young's modulus": {"bar": "missed, with an error in a change of 21% (23% among films), against a bar of 11% and 64% for predicting no change", "least_change_taken_as_resolved": "26%"}, "refractive index": {"bar": "missed, with an error in a change of 4.1% among films, against a bar of 3.5% and 19% for predicting no change", "least_change_taken_as_resolved": "7%"}, "dielectric constant κ": {"bar": "missed, with an error in a change of 37% (45% among films), against a bar of 15% and 90% for predicting no change", "least_change_taken_as_resolved": "57%"}, "Tauc gap": {"bar": "missed, with an error in a change of 23%, against a bar of 9% and 39% for predicting no change", "least_change_taken_as_resolved": "26%"}, "mean bond length": {"bar": "missed, with an error in a change of 2.7% among films, against a bar of 2% and 22% for predicting no change", "least_change_taken_as_resolved": "4%"}, "mean coordination number": {"bar": "missed, with an error in a change of 13% (15% among films), against a bar of 10% and 69% for predicting no change", "least_change_taken_as_resolved": "17%"}}}, "caution": "Some of these results are doubtful; see the notes after them.", "density_g_per_cm3": {"mean": 2.378, "standard_error": 0.062, "cells": 6}, "youngs_modulus_gpa": {"mean": 117.459, "standard_error": 6.03, "cells": 6}, "refractive_index": {"mean": 1.716, "standard_error": 0.02, "cells": 4}, "static_dielectric_constant": {"mean": 5.127, "standard_error": 0.176, "cells": 4}, "tauc_gap_ev": {"mean": 4.959, "standard_error": 0.281, "cells": 4}, "mean_coordination": {"mean": 3.583, "standard_error": 0.014, "cells": 6}, "mean_bond_length_angstrom": {"mean": 1.618, "standard_error": 0.003, "cells": 6}, "formation_energy_ev_per_atom": {"mean": -1.693, "standard_error": 0.01, "cells": 6}, "reuss_lower_bound_on_youngs_modulus_gpa": 106.254, "neighbours": {"B": {"N": {"number": 2.135, "median_distance_angstrom": 1.455}, "O": {"number": 0.753, "median_distance_angstrom": 1.367}}, "N": {"B": {"number": 0.964, "median_distance_angstrom": 1.455}, "Si": {"number": 1.949, "median_distance_angstrom": 1.733}}, "O": {"B": {"number": 0.435, "median_distance_angstrom": 1.367}, "Si": {"number": 1.584, "median_distance_angstrom": 1.633}}, "Si": {"N": {"number": 2.43, "median_distance_angstrom": 1.733}, "O": {"number": 1.544, "median_distance_angstrom": 1.633}}}, "spectrum": {"note": "Near and below the gap it includes the defect states that so fast a quench leaves.", "photon_energy_ev": [4.0, 4.5, 5.0, 5.5, 6.0, 6.5, 7.0, 7.5, 8.0], "epsilon_2": [0.001, 0.023, 0.05, 0.168, 0.352, 0.627, 0.993, 1.39, 1.714]}, "notes_on_the_results": {"known_limit": "Over the 6 cells of amorphous Si₆₄B₃₆ oxynitride with 56% N, 14 of the 89 B atoms have only two neighbours. The learned potential's fast quench often leaves such atoms, so boron's coordination here, and the properties that depend on it, needn't be a real glass's.", "remarks": ["HSE06's highest filled and lowest empty levels at Γ, which may be a defect's, lie 4.04, 4.26, 4.67, 5.05 eV apart in the cells. It puts the six levels on each side of the gap 0.94 eV further apart, on average, than r²SCAN does.", "Tauc's line is fitted to the cells' mean r²SCAN spectrum of independent electrons, raised by that much, where α is 30,000 to 200,000 cm⁻¹. α first reaches 10,000 cm⁻¹ at 5.10 eV and 100,000 cm⁻¹ at 6.50 eV.", "The cells' own indices are 1.661, 1.728, 1.759, 1.716, and those cells' mean density is 2.354 g/cm³."]}, "run_times": ["melt and quench on the learned potential PET-MAD-S 1.6 (with VASP's single points, to correct its pressure), 6 runs (97 to 104 atoms): 4,883 to 8,718 s each on 4 vCPUs (AMD EPYC).", "r²SCAN+rVV10 relaxation in VASP, 6 runs (97 to 104 atoms): 247 to 741 s each on 16 vCPUs (AMD EPYC, Intel Xeon).", "r²SCAN response to a field in VASP, 4 runs (97 to 104 atoms): 384 to 1,427 s each on 16 vCPUs (AMD EPYC, Intel Xeon).", "r²SCAN response to a field in VASP (again, by damped steps, as the Born charges had missed their sum rule) (97 atoms): 2,060 s on 16 vCPUs (AMD EPYC).", "r²SCAN+rVV10 force constants in VASP, 4 runs (97 to 104 atoms): 430 to 726 s each on 16 vCPUs (AMD EPYC, Intel Xeon).", "r²SCAN+rVV10 elastic constants in VASP, 6 runs (97 to 104 atoms): 655 to 1,036 s each on 16 vCPUs (AMD EPYC, Intel Xeon).", "HSE06 levels in VASP, 4 runs (97 to 104 atoms): 109 to 193 s each on 16 vCPUs (AMD EPYC).", "r²SCAN optical spectrum in VASP, 4 runs (97 to 104 atoms): 377 to 784 s each on 16 vCPUs (AMD EPYC, Intel Xeon)."]}